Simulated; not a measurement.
{"formula": "CsLaSeS", "space_group": "R3m", "property": "electric field gradients and quadrupole couplings", "method": {"name": "r²SCAN+rVV10", "program": "dft", "known_error": "In our tests on 74 crystals, 83 quadrupole couplings of various elements lay typically 10% from the measured ones, and within 25% four times in five, though small ones can be far off."}, "notes": ["The gradients are for atoms at rest. Vzz is the tensor's principal value of largest size. A coupling is the size of eQVzz/h, for the isotope's tabulated quadrupole moment Q (Stone, IAEA, INDC(NDS)-0833, 2021).", "The remaining notes are on the crystal's structure and ground state.", "The gap in r²SCAN+rVV10 is typically 20 to 30% too narrow, by our tests."], "structure": {"cell": {"a": 4.38, "c": 24.534}, "sites": [["Cs", "3a", 0, 0, 0], ["La", "3a", 0, 0, 0.4954], ["Se", "3a", 0, 0, 0.2296], ["S", "3a", 0, 0, 0.7688]], "relaxed_in": "r²SCAN+rVV10", "starting_structure": "a calculated one from the Open Quantum Materials Database"}, "values": {"sites": {"Cs": {"Vzz_1e21_V_per_m2": -12.4, "asymmetry": 0.0, "isotope": "133Cs", "quadrupole_coupling_size_MHz": 1.03, "highest_NQR_line_MHz": 0.221}, "La": {"Vzz_1e21_V_per_m2": 5.8, "asymmetry": 0.0, "Vzz_axis": "along c", "isotope": "139La", "quadrupole_coupling_size_MHz": 28.9, "highest_NQR_line_MHz": 6.19}, "Se": {"Vzz_1e21_V_per_m2": 0.77, "asymmetry": 0.0}, "S": {"Vzz_1e21_V_per_m2": 0.117, "asymmetry": 0.0, "isotope": "33S", "quadrupole_coupling_size_MHz": 0.196, "highest_NQR_line_MHz": 0.098}}}, "ground_state": {"method": "r²SCAN+rVV10", "program": "dft", "energy_above_hull_meV_per_atom": 5, "magnetic_order": "none"}, "run_times": {"this_property": ["r²SCAN+rVV10 single point with electric field gradients (4 atoms, 338 k-points): 24 s on 4 vCPUs (Intel Xeon)."]}}